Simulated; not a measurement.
{"defect": "a vacancy of O", "passivant": "H and F", "place": "0.1 Å into the amorphous SiO₂ from interface 1, the upper (001) face of Si under SiO₂", "stack": "HfO₂/SiO₂ on Si(001)", "series": ["the passivants of one O vacancy (at O99, a vacancy of O) in a stack of HfO₂/SiO₂ on Si(001), by the passivant", "H and F, at the vacancy that O99 leaves in a stack of HfO₂/SiO₂ on Si(001), and in stacks of the same bonding, by the channel's share of Ge"], "model": "The clean cell has 289 atoms and is 10.9 × 10.9 Å in the plane. It repeats 16 Å of Si, 6 Å of amorphous SiO₂, 10 Å of amorphous HfO₂ and 6 Å of amorphous SiO₂, with no vacuum. The cell is a periodic stack of 16 Å of Si(001), at its own r²SCAN lattice in the plane, and 10 Å of amorphous HfO₂, of about 9.5 g/cm³, with 6 Å of amorphous SiO₂ between them on each side. The channel's two faces have 24 Si–O and 4 Si–H bonds, and 2 Si–Si between their own atoms. The film has just enough oxygen to close every shell. The learned potentials NEP89 and PET-MAD melted the film and cooled it over about 160 ps, with restraints that kept the faces' chosen bonds, the layers and a small dipole, and kept it from crystallising. It was chosen from several such quenches for a clean gap and a weak field in the channel, in r²SCAN. r²SCAN made and undid 24 defects in it, to let it settle, and relaxed its atoms and its period. A real interface has many local structures, and this is only one model.", "method": "Plane-wave PAW DFT in our DFT code, with waves that fade out about a cutoff of 510 eV and end at 561, the one k-point (¼, ¼, ¼) and 0.01 eV of Gaussian smearing. The meta-GGA r²SCAN and the screened hybrid HSE06 each relaxed all the atoms, at a fixed lattice. The learned potential PET-MAD, which knows no charge, relaxed 48 starts of the bare defect and 54 with the passivant, and proposed their forms. Rough neutral single points, and then the relaxed states' orbitals, suggested which charges could be stable with the Fermi level between about -1.6 and 2.7 eV on HSE06's scale below. No charge past ±4 was tried, nor past ±2 in a cell that differs from the clean one only by an O atom or an added H. r²SCAN relaxed the likeliest forms, and any that were built by rule, with the charge +2, 0, −1 or −2 when bare and +2, +1 or 0 with the passivant. In each charge that the bare defect or the passivated one held, it also relaxed any new form among the lowest two that another learned potential found from those forms and 32 or more distortions. For the bare and the passivated defect that search had two rounds, whose starts and forms are counted together, repeats included. The second had more and other distortions, and handed up to twice as many forms to r²SCAN. HSE06 relaxed the lowest of them, and further starts. Each charge's lowest state was then solved again with a free spin and a search for lower electronic states. A charge counts only if it stays at the defect, and its periodic images are removed by this study's own solution of Komsa and Pasquarello's model for layered dielectrics. The single points are only of the charges that HSE06 holds. So small a cell can't show a shallow level. A layer's band edges are calculated apart, in the same functional on a k-mesh, and lined up by the potential at its inner atoms. They are the bulk material's, and lack a thin layer's confinement, though a monolayer's are those of the lone sheet. A crystal's have r²SCAN's shift from spin–orbit coupling, which nothing else has, and a glass's lie in the tails of its bands. No energy has vibrations or temperature.", "known_errors": "Against 10 measured activation energies of H₂'s reaction with dangling bonds and of the H's loss, with zero-point terms, HSE06 was 0.35 eV off on average (16% of their size). That missed our marks, but beat predicting no change between like cases. The others' mean misses were: HISS 0.36 eV (17%), r²SCAN 0.39 eV (18%). At the Si and Ge of a channel, its barriers counted from H₂ in the gas were on average 0.33 eV too low (21%), and its energies to free an H atom 0.48 eV too high (18%). Some of the measured barriers count from H₂ dissolved in the oxide, which could move that first error by 0.1 eV (6%) either way. Those are all in Si, SiGe, SiC or SiO₂, and no other material's, passivant's or step's energy was checked. r²SCAN's anharmonic X–H stretches were on average 2.6% from 12 measured ones, some of them on free surfaces. That failed our check, as it did no better between like cases than predicting no change. Against 10 measured levels of dangling bonds at Si and SiC under SiO₂, HSE06 was 0.58 eV off on average (28% of the gap). That failed our check, as it did no better between like cases than predicting no change. On Si its +1/0 levels were on average 0.31 eV too low (28%), and its 0/−1 levels 0.13 eV too high (12%). On SiC those of a C adatom over a second-layer C, which may not be the measured centre, were 2.01 eV too high (62%). Against 46 measured levels of main-group defects in bulk crystals, placed in the middle of such stacks' channels, HSE06 gave a value for 43, and was 0.13 eV off on average (7% of the gap). That missed our marks, but beat predicting no change between like cases. Against 24 measured levels of transition metals placed likewise, HSE06 was 0.18 eV off on average (13% of the gap). That passed our check. Against 9 measured levels in insulators, which are less surely assigned, HSE06 gave a value for 7, and was 0.54 eV off on average (8% of the insulator's calculated gap), mostly too low. That missed our marks, but beat predicting no change between like cases. Against 36 measured valence offsets at insulators, HSE06 was 0.73 eV off on average (36% of their size), mostly too low. That missed our marks, but beat predicting no change between like cases. HSE06's isotropic hyperfine couplings were a median of 22% from 9 measured ones. That missed our marks, but beat predicting no change between like cases. This stack's HSE06 barrier for holes from Si into amorphous SiO₂, as a mean over its interfaces, is 0.61 eV (14%) under the median of 4 laboratories' measurements. This stack's HSE06 barrier for holes from amorphous HfO₂ into amorphous SiO₂, as a mean over its interfaces, is 0.54 eV (53%) under the median of 2 laboratories' measurements. This stack's HSE06 barrier for electrons from the valence edge of Si into amorphous SiO₂, as a mean over its interfaces, is 0.63 eV (15%) under the median of 2 laboratories' measurements. A 4×4 k-mesh moved r²SCAN's formation energies of seven defects by up to 0.03 eV (about 1%) in a stack on Si that is 12 Å wide, and a Si vacancy's by 0.18 eV (about 5%) in one of 11 Å. The search for forms had one round unless the method says two, and it can miss a lower one, above all in a glass. After one round, a harder search put some charge over 0.1 eV lower in r²SCAN in 18 of 70 random defects, by 0.55 eV on average (19% of those formation energies) and up to 1.3. After two, a third round did so in 8 of 50 others, by 0.47 eV on average (23% of those formation energies) and up to 1.0. A state with fewer than two unpaired electrons had our DFT code's light search for lower electronic states, and its standard one lowered none of 180 such states. In 139 defects, VASP's r²SCAN levels on the same structures differed by 0.02 eV on average (0.8% of the first layer's HSE06 gap). In 73 cases drawn at random, a wider search from another seed found a passivated form over 0.1 eV lower in r²SCAN for 21, by up to 3.44 eV (74% of its binding energy). In 69 cases, VASP's r²SCAN binding energy on the same structures differed by 0.03 eV on average (0.5%).", "notes": ["Bare: In r²SCAN the search found a lower electronic state for charge −2, whose energy is given without a relaxation of its own.", "Bare: The defect may have further levels in its own layer's wider gap, since a charge whose orbital lies in the bands of Si can't be kept on it here.", "Bare: At a level outside the gap of Si, one of the two charges would in time give its carrier to those bands. It stays at the defect here, since this thin cell's gap is wider or its own atoms hold it.", "With the passivant: Other charges were tried only in r²SCAN, which gave none that HSE06 took up. This cell can't show a shallow level."], "conventions": "Edges, levels and orbitals count from each functional's own valence edge of Si, where that layer comes nearest to the bare defect. A built-in field makes that edge vary with depth, which moves any energy that changes the charge. A binding energy is what it takes to remove the passivant, and a reaction energy is negative where passivation gives energy off. An energy at an edge or at mid-gap has the Fermi level there in Si, and each defect in its lowest held charge. Atoms keep their numbers in the clean stack, added ones follow those, and z runs across the layers. Each near atom is at its periodic image nearest the defect, so a bond may cross the cell's edge. An IAO charge is an atom's charge in our DFT code's intrinsic atomic orbitals.", "band_edges_eV": {"HSE06": {"Si": {"valence": 0.0, "conduction": 1.13}, "amorphous SiO₂": {"valence": -3.95, "conduction": 3.52}, "amorphous HfO₂": {"valence": -3.2, "conduction": 2.36}}, "HISS": {"Si": {"valence": 0.0, "conduction": 1.41}, "amorphous SiO₂": {"valence": -4.44, "conduction": 4.1}, "amorphous HfO₂": {"valence": -3.63, "conduction": 2.73}}, "TASK": {"Si": {"valence": 0.0, "conduction": 1.0}, "amorphous SiO₂": {"valence": -3.72, "conduction": 4.77}, "amorphous HfO₂": {"valence": -2.93, "conduction": 2.39}}, "r²SCAN": {"Si": {"valence": 0.0, "conduction": 0.76}, "amorphous SiO₂": {"valence": -3.35, "conduction": 3.01}, "amorphous HfO₂": {"valence": -2.68, "conduction": 1.77}}, "G₀W₀ from HSE06, in the bulk crystal, on HSE06's scale, with no like correction to the defect's levels": {"known_error": "G₀W₀'s edges aren't shown to be better than the hybrids'. It has no vertex terms or vibrations, its gap of Si is 1.41 eV, or 26% over the 1.12 measured at room temperature, and a start from r²SCAN made seven crystals' gaps 6 to 15% narrower.", "Si": {"valence": -0.55, "conduction": 0.86}}}, "binding_energy_eV": {"against a free H atom and a free F atom": {"with both in charge 0": {"HSE06": 7.05, "HISS": 7.27, "r²SCAN": 7.38}, "at the valence edge": {"HSE06": 7.05, "HISS": 7.27, "r²SCAN": 7.38}, "at mid-gap": {"HSE06": 7.05, "HISS": 7.27, "r²SCAN": 7.38}, "at the conduction edge": {"HSE06": 7.05, "HISS": 7.27, "r²SCAN": 7.38}}}, "reaction_energy_at_mid-gap_eV": {"exchanging atoms with H₂ molecules and F₂ molecules": {"HSE06": -4.01, "HISS": -4.36, "r²SCAN": -4.19}, "from HF": {"HSE06": -1.11, "HISS": -1.32, "r²SCAN": -1.37}}, "effect on the gap of Si": {"bare, it is neutral across the gap; with the passivant, it is neutral across the gap": ["HSE06", "HISS", "r²SCAN"]}, "lowest_held_charges_as_the_Fermi_level_rises_through_that_gap": {"bare": {"HSE06": ["0"], "HISS": ["0"], "TASK": ["0"], "r²SCAN": ["0"]}, "passivated": {"HSE06": ["0"], "HISS": ["0"], "r²SCAN": ["0"]}}, "charge_transition_levels_eV": {"bare": {"0/−1, which are never the lowest together in HSE06": {"HSE06": 3.13, "HISS": 3.49, "TASK": 3.34}, "0/−2": {"HSE06": 2.32, "HISS": 2.69, "TASK": 2.38, "r²SCAN": 1.96}, "−1/−2, which are never the lowest together in HSE06": {"HSE06": 1.5, "HISS": 1.89, "TASK": 1.41}}, "passivated": "No deep level was found."}, "agreement_of_the_functionals": {"spread_of_the_binding_energy_at_mid-gap": "0.33 eV, or 5% of HSE06's binding energy", "all_give_the_reaction_with_the_elements_one_sign": true, "all_give_one_effect_on_the_gap": true}, "bare_at_mid-gap_in_HSE06": [{"charge": "0", "net_spin_moment_mu_B": 0, "atoms": [{"atom": "Si96", "bonds_angstrom": {"O107": 1.678, "Si88": 2.386, "Si87": 2.438, "Si95": 2.489}, "bond_angles_degrees": [97.6, 102.7, 105.7, 110.9, 114.8, 123.1], "iao_charge": 0.56, "iao_charge_in_the_clean_stack": 1.08}, {"atom": "Si95", "bonds_angstrom": {"O106": 1.649, "Si84": 2.371, "Si85": 2.403, "Si96": 2.489}, "bond_angles_degrees": [103.1, 103.6, 108.7, 110.1, 112.8, 118.6], "iao_charge": 0.56, "iao_charge_in_the_clean_stack": 1.08}], "distances_across_the_defect_angstrom": {"Si96–Si95": 2.49}, "new_bonds_angstrom": {"Si95–Si96": 2.49}, "largest_move_of_a_host_atom_angstrom": {"within 5 Å": 0.42, "beyond": 0.12}, "included_correction_for_periodic_images_eV": 0.0}], "passivated_in_HSE06": [{"charge": "0", "net_spin_moment_mu_B": 0, "atoms": [{"atom": "H290", "bonds_angstrom": {"Si96": 1.491}, "iao_charge": -0.17}, {"atom": "F291", "bonds_angstrom": {"Si95": 1.62}, "iao_charge": -0.54}, {"atom": "Si96", "bonds_angstrom": {"H290": 1.491, "O107": 1.662, "Si88": 2.356, "Si87": 2.412}, "bond_angles_degrees": [93.8, 99.3, 104.8, 106.4, 115.5, 129.8], "iao_charge": 0.75, "iao_charge_in_the_clean_stack": 1.08}, {"atom": "Si95", "bonds_angstrom": {"F291": 1.62, "O106": 1.622, "Si84": 2.333, "Si85": 2.384}, "bond_angles_degrees": [100.2, 100.8, 107.3, 107.9, 114.1, 124.1], "iao_charge": 1.11, "iao_charge_in_the_clean_stack": 1.08}], "distances_across_the_defect_angstrom": {"Si96–Si95": 4.05}, "new_bonds_angstrom": {"Si95–F291": 1.62, "Si96–H290": 1.49}, "largest_move_of_a_host_atom_angstrom": {"within 5 Å": 0.77, "beyond": 0.05}, "included_correction_for_periodic_images_eV": 0.0, "near_atoms_angstrom": {"Si96": [0.85, 0.74, -0.19], "F291": [-0.95, -0.96, 0.16], "O107": [0.98, 0.39, 1.43], "Si87": [-0.94, 1.78, -1.42], "Si88": [1.82, -0.85, -1.64], "H290": [1.8, 1.87, -0.41], "Si95": [-2.14, -1.98, -0.25], "Si80": [0.4, -2.21, -2.96], "Si79": [-2.25, 0.49, -2.92], "O106": [-2.8, -2.28, 1.2], "Si85": [-0.91, -3.57, -1.52], "Si84": [-3.69, -0.76, -1.5], "Si78": [0.4, 3.18, -2.85], "O205": [3.33, 0.59, 2.67], "Si75": [3.21, 0.48, -2.99], "O100": [3.39, 2.68, 1.13], "Si160": [-2.6, -3.05, 2.6], "Si89": [3.53, 3.4, -0.34], "Si275": [4.32, 1.71, 2.04], "Si86": [1.87, 4.53, -1.61], "Si83": [4.62, 1.92, -1.77]}}], "hydrogen's_vibrations_in_r²SCAN": {"charge": "0", "stretches_with_only_that_bond's_atoms_moving_per_cm": [{"bond": "Si96–H290", "length_angstrom": 1.489, "with_H": {"harmonic": 2145, "anharmonic_fundamental": 2062}, "with_D": {"harmonic": 1543, "anharmonic_fundamental": 1500}}]}, "higher_forms_with_the_passivant": {"charge 0": {"r²SCAN": [{"eV_higher": 0.15, "net_spin_moment_mu_B": 0, "new_bonds_angstrom": {"Si95–H290": 1.49, "Si96–F291": 1.62}}, {"eV_higher": 0.43, "net_spin_moment_mu_B": 0, "new_bonds_angstrom": {"Si95–F291": 1.63, "Si96–H290": 1.5}}]}}, "charges_tried_and_not_held_with_the_passivant": {"r²SCAN": {"+2": "a hole lay in the stack's own filled states, wholly or in part", "+1": "a hole lay in the stack's own filled states, wholly or in part"}}, "run_times": ["r²SCAN relaxation in our DFT code, 13 runs (288 to 289 atoms): 105 to 1,275 s each on 16 vCPUs (AMD EPYC, Intel Xeon).", "search of the defect's forms with the learned potential PET-MAD, 4 runs (288 to 290 atoms): 270 to 520 s each on 16 vCPUs (AMD EPYC, Intel Xeon).", "r²SCAN single point with a search for lower states in our DFT code, 3 runs (288 to 289 atoms): 184 to 1,424 s each on 32 vCPUs (AMD EPYC).", "r²SCAN rough single points on the proposed forms in our DFT code, 5 runs (288 to 290 atoms): 85 to 220 s each on 16 vCPUs (AMD EPYC, Intel Xeon).", "relaxations with a learned potential, and not DFT, 6 runs (288 to 290 atoms): 5 to 17 s each on one shared H100.", "HSE06 relaxation in our DFT code (289 atoms): 481 s on 32 vCPUs (AMD EPYC).", "HSE06 single point with a search for lower states in our DFT code, 2 runs (289 to 290 atoms): 74 to 81 s each on one H100.", "HSE06 relaxation in our DFT code, 3 runs (288 atoms): 22 to 53 s each on one H200.", "HSE06 single point with a search for lower states in our DFT code, 3 runs (288 atoms): 65 to 72 s each on one H200.", "HISS single point with a search for lower states in our DFT code, 4 runs (288 to 289 atoms): 81 to 100 s each on one H200.", "TASK single point with a search for lower states in our DFT code, 4 runs (288 to 289 atoms): 215 to 603 s each on 32 vCPUs (AMD EPYC, Intel Xeon).", "r²SCAN relaxation in our DFT code, 8 runs (290 atoms): 14 to 27 s each on one H100.", "r²SCAN single point with a search for lower states in our DFT code (290 atoms): 19 s on one H100.", "HSE06 relaxation in our DFT code (290 atoms): 29 s on one H100.", "HISS single point with a search for lower states in our DFT code (290 atoms): 94 s on one H100.", "r²SCAN displacements of hydrogen in our DFT code (290 atoms): 923 s on 16 vCPUs (Intel Xeon Platinum 8488C)."]}